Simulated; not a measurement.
{"formula": "Sr2Mg6Si3", "space_group": "P-62m", "property": "Bader charges", "method": {"name": "r²SCAN, with Bader's analysis of the density", "program": "our DFT code", "known_error": "In our tests on over 100 crystals, our DFT code's and VASP's mean charges of an element differed by 0.01 e in the median, and by about 0.3 e at most, in perchlorates, where our DFT code's match a calculation with all the electrons."}, "notes": ["Sites are numbered by element in the order of the structure's list, and are given only where an element's atoms differ by 0.05 e or more.", "A Bader charge is not an oxidation state: in a salt it's usually smaller, and in an alloy it also counts how the atoms share the space.", "Our own script averages the atoms' charges, and gives any maximum of the density on a bond between two like atoms of a non-metal or metalloid to those atoms.", "Electrons between the atoms, as in an electride, count as an atom's unless the density has a maximum there."], "structure": {"cell": {"a": 8.293, "c": 4.524}, "sites": [["Sr", "2c", "1/3", "2/3", 0], ["Mg", "3f", 0.2059, 0, 0], ["Mg", "3g", 0.7017, 0, 0.5], ["Si", "3g", 0.3709, 0, 0.5]], "relaxed_in": "r²SCAN", "starting_structure": "a calculated one from the Alexandria database"}, "values": {"mean_charges_e": {"Sr": 1.36, "Mg": 1.28, "Si": -3.0}, "charges_of_unlike_sites_e": {"Mg1": 1.15, "Mg2": 1.4}, "mean_basin_volumes_Å3": {"Sr": 21.2, "Mg": 10.1, "Si": 50.1}, "electrons_outside_the_atoms_per_formula_unit": 1.38}, "ground_state": {"method": "r²SCAN", "program": "our DFT code", "energy_above_hull_meV_per_atom": 60, "magnetic_order": "none"}, "notes_on_the_results": {"notes": ["The density has maxima away from the nuclei, whose 1.38 electrons per formula unit belong to no atom.", "The basins leave out 6% of the cell, where the density is under 0.001 electrons per bohr³ or belongs to no atom."]}, "run_times": {"this_property": ["Our DFT code, r²SCAN single point with Bader charges (11 atoms, 396 k-points): 36 s on 4 vCPUs (AMD EPYC)."]}}